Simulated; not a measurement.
{"material": "amorphous SiO₂/largely crystalline HfO₂ with an oxide layer of 75% La and 25% Li", "family": "dipole layers between amorphous silica and largely crystalline hafnia", "design": {"dopant": "La", "codopant": "Li", "share": 25}, "added_cations_1e14_per_cm2": {"La": 5.44, "Li": 1.81}, "method": "Learned potentials made this structure. NEP89 quenched the two films, and PET-MAD relaxed them, and then, with every mass set to 25 u, melted the middle of the stack at 5000 K, held it at 3200 K for 4.5 ps, cooled it to 1400 K in 9 ps and then to 100 K, and relaxed it. r²SCAN at 500 eV (PAW, Γ point, dipole correction) then relaxed it for up to 12 steps, towards 0.12 eV/Å. Atoms tagged 0 stayed where the potentials put them, and those tagged 2 moved as one body. The undoped stacks' and crystalline oxides' values were calculated beforehand in the DFT code, with the same PAW files. A threshold shift is the vacuum step of a blank, which is the same stack with a layer of HfO₂, less this stack's.", "check_against_measurements": "This method missed its check: for six elements, differences between mean shifts were 0.32 V off, where 0.25 was allowed and predicting no change gives 0.44. That supports a large change's direction, and not its size. The other quantities are unchecked. No measured shift was compared for Li.", "limits": "There is no silicon channel, gate metal or fixed charge, and the layer was put at the interface by hand. The potentials have no explicit long-range electrostatics. PET-MAD's energies favour large dipoles more than r²SCAN's do, so it probably exaggerates differences between layers. The slab's free faces can set its gap. The melt's height is fixed by an assumed volume for each oxide, which the added thickness mostly repeats.", "note": "This is one small glass. Its step scatters from glass to glass by 0.6 to 1.2 V, depending on the layer, so only the mean of many is a prediction. A state's shares are as the DFT code divides it among the atoms, and another division would give other shares.", "zero_of_the_shifts": "The blank only adds HfO₂ to HfO₂, which should shift nothing, yet its vacuum step lies 0.26 ± 0.05 V from that of the stack with no layer, for an unknown cause. So the zero of these shifts is unsure by about that much, and those from the blank were mostly more negative than the measured ones.", "threshold_shift_of_all_cells_V": {"mean": -0.738, "standard_error": 0.068, "cells": 127, "mean_from_the_stack_with_no_layer": -0.471}, "r2SCAN": {"vacuum_step_hafnia_less_silica_eV": -0.563, "slab_gap_eV": 4.508, "highest_filled_state_shares": {"O": 0.94, "Si": 0.01, "Hf": 0.02, "La": 0.02, "Li": 0.0}, "lowest_empty_state_shares": {"O": 0.53, "Si": 0.07, "Hf": 0.02, "La": 0.35, "Li": 0.02}, "threshold_shift_V": -0.961, "largest_force_left_eV_per_angstrom": 0.101, "dopants": {"La": {"effective_coordination_number": 4.83, "oxygen_bond_angstrom": 2.421, "share_of_its_oxygens_on_Si": 0.6, "share_of_its_oxygens_on_Hf": 0.45}, "Li": {"effective_coordination_number": 2.73, "oxygen_bond_angstrom": 1.85, "share_of_its_oxygens_on_Si": 1.0, "share_of_its_oxygens_on_Hf": 0.0}}, "Si_O_Si_bridges": 41, "oxygens_on_one_Si": 15, "O_O_bonds": 0}, "structure_from_the_learned_potentials": {"cell_angstrom": [10.5, 10.5, 29.0], "elements": "O Si Si O O O Si O O O O Si O Si Si O Si Si O O O Si Si O O O O O O O O O Si O O O Si Si O O O Si O O O O Si O Si O Si O O O O Si O O Si Si O O Si Si O O Si O Si O O O Hf O O Hf O O Hf O O O Hf Hf Hf O O Hf O O Hf O O Hf O O O Hf O O O O O O Hf Hf O O O O O O O O O O O Hf Hf O O O O O O Hf Hf O O Hf O O Hf Hf Hf O O O O Hf O Hf Hf Hf O O La O O O O La O O O La O Li La La Li La", "tags": "110111100111101011111011101101111001010000000011000001100111110010010000122122112221122122111222111111122111211212221221112122122211222221111221111111111111111111", "positions_angstrom": [[1.686, 2.642, 9.399], [3.383, 8.051, 10.809], [0.545, 3.571, 8.852], [4.384, 7.078, 16.234], [0.021, 4.456, 10.049], [8.667, 4.672, 11.753], [5.868, 6.177, 16.307], [4.433, 6.752, 5.265], [5.133, 9.379, 5.761], [0.353, 8.984, 19.684], [4.869, 5.453, 9.515], [9.628, 5.548, 10.796], [7.564, 3.744, 14.117], [8.955, 9.348, 6.902], [6.423, 0.934, 12.041], [5.259, 4.156, 5.321], [0.375, 8.189, 11.588], [8.775, 4.928, 16.777], [1.982, 8.482, 11.505], [3.799, 1.252, 9.708], [6.848, 10.382, 13.206], [8.358, 6.497, 8.156], [1.608, 1.964, 13.229], [9.097, 6.126, 17.92], [6.977, 4.003, 9.946], [4.256, 7.725, 7.703], [8.8, 6.427, 9.702], [0.056, 6.555, 11.639], [6.817, 6.023, 8.079], [5.458, 5.401, 14.816], [10.215, 8.701, 12.939], [6.102, 4.583, 12.296], [4.922, 0.083, 9.489], [9.848, 2.943, 7.878], [9.446, 10.3, 8.116], [2.898, 2.795, 13.819], [4.066, 5.213, 5.699], [2.239, 1.338, 10.113], [5.896, 3.523, 7.732], [5.955, 1.586, 5.806], [10.474, 4.151, 5.589], [6.244, 3.152, 6.186], [1.408, 8.662, 7.939], [2.59, 8.597, 5.698], [10.284, 9.016, 5.976], [8.441, 7.936, 7.476], [7.337, 3.768, 11.516], [1.311, 0.176, 9.538], [6.064, 0.06, 6.42], [7.864, 3.404, 5.999], [1.165, 8.214, 6.406], [2.559, 4.74, 5.252], [1.379, 4.453, 7.755], [1.231, 0.601, 13.988], [2.139, 1.612, 11.693], [1.242, 4.994, 6.203], [0.971, 6.608, 6.235], [2.927, 6.878, 9.699], [6.733, 5.078, 13.812], [0.334, 9.587, 8.9], [6.145, 0.306, 10.534], [5.151, 1.717, 12.608], [9.262, 3.897, 6.664], [3.867, 6.323, 8.492], [4.115, 9.235, 9.937], [5.434, 0.229, 7.92], [4.122, 8.143, 6.104], [10.269, 8.732, 10.151], [6.134, 4.733, 8.793], [9.126, 5.378, 7.305], [7.634, 10.082, 6.263], [3.843, 5.244, 7.298], [3.765, 2.256, 18.377], [5.534, 7.65, 21.932], [5.532, 10.373, 21.738], [0.276, 2.195, 18.344], [9.033, 7.649, 21.93], [7.285, 5.163, 23.693], [0.384, 7.637, 18.124], [7.335, 6.282, 20.016], [9.036, 10.373, 21.739], [0.283, 2.723, 23.743], [9.033, 3.87, 23.32], [9.048, 4.879, 19.686], [7.171, 2.142, 18.19], [3.782, 5.164, 23.693], [9.031, 2.399, 21.93], [3.819, 7.493, 18.285], [3.782, 7.972, 23.745], [7.283, 2.722, 23.748], [9.051, 10.127, 19.622], [3.455, 2.178, 16.344], [7.398, 6.536, 13.583], [9.035, 9.12, 23.322], [0.284, 7.972, 23.744], [0.284, 10.414, 23.695], [7.303, 9.01, 19.921], [1.991, 4.909, 19.594], [5.615, 6.065, 18.017], [5.554, 8.634, 18.181], [5.469, 3.385, 18.059], [7.21, 5.02, 16.467], [0.395, 2.202, 16.26], [0.282, 5.164, 23.693], [2.034, 3.87, 23.32], [7.303, 7.64, 18.413], [0.203, 3.708, 19.776], [1.993, 6.214, 18.026], [7.283, 10.412, 23.695], [3.76, 1.002, 20.076], [8.989, 8.682, 18.088], [9.035, 5.123, 21.736], [7.278, 1.809, 16.189], [2.034, 10.372, 21.738], [5.534, 5.124, 21.737], [5.534, 2.399, 21.932], [1.961, 0.89, 18.134], [5.534, 3.87, 23.32], [7.283, 6.535, 22.219], [3.744, 3.751, 19.847], [0.297, 0.992, 20.099], [0.243, 6.265, 20.02], [2.034, 2.398, 21.93], [7.236, 1.007, 20.016], [3.784, 2.723, 23.746], [3.783, 1.283, 22.221], [5.545, 4.752, 19.612], [7.284, 7.972, 23.747], [2.033, 5.124, 21.737], [2.034, 9.12, 23.321], [9.059, 1.043, 18.184], [3.775, 8.949, 19.872], [0.282, 6.534, 22.219], [5.534, 9.12, 23.322], [0.282, 1.284, 22.22], [2.033, 7.65, 21.928], [3.783, 10.414, 23.696], [1.99, 3.508, 18.046], [9.828, 5.076, 15.578], [2.084, 10.072, 19.666], [4.186, 10.019, 15.009], [7.282, 1.284, 22.221], [3.783, 6.535, 22.219], [5.516, 10.096, 19.644], [2.214, 8.765, 17.924], [6.95, 7.477, 16.171], [1.851, 3.872, 15.676], [9.021, 3.623, 17.758], [5.44, 0.894, 18.086], [0.348, 8.136, 16.162], [4.402, 7.542, 11.956], [2.027, 10.257, 15.914], [7.348, 3.718, 19.717], [3.817, 6.257, 19.974], [0.376, 2.989, 13.422], [9.081, 2.118, 14.644], [7.557, 2.179, 11.806], [3.806, 2.726, 12.177], [5.222, 1.666, 14.998], [5.387, 8.368, 14.153], [5.158, 5.956, 11.401], [9.365, 7.402, 14.6]]}, "structure_after_r2SCAN": {"cell_angstrom": [10.5, 10.5, 29.0], "elements": "O Si Si O O O Si O O O O Si O Si Si O Si Si O O O Si Si O O O O O O O O O Si O O O Si Si O O O Si O O O O Si O Si O Si O O O O Si O O Si Si O O Si Si O O Si O Si O O O Hf O O Hf O O Hf O O O Hf Hf Hf O O Hf O O Hf O O Hf O O O Hf O O O O O O Hf Hf O O O O O O O O O O O Hf Hf O O O O O O Hf Hf O O Hf O O Hf Hf Hf O O O O Hf O Hf Hf Hf O O La O O O O La O O O La O Li La La Li La", "tags": "110111100111101011111011101101111001010000000011000001100111110010010000122122112221122122111222111111122111211212221221112122122211222221111221111111111111111111", "positions_angstrom": [[1.698, 2.603, 9.276], [3.337, 8.081, 10.763], [0.545, 3.571, 8.852], [4.371, 7.334, 16.02], [0.073, 4.444, 10.078], [8.658, 4.716, 11.72], [5.854, 6.419, 16.111], [4.433, 6.752, 5.265], [5.133, 9.379, 5.761], [0.322, 9.292, 19.458], [4.866, 5.463, 9.506], [9.657, 5.554, 10.79], [7.515, 3.864, 13.951], [8.955, 9.348, 6.902], [6.41, 1.02, 11.986], [5.259, 4.156, 5.321], [0.337, 8.215, 11.52], [8.804, 5.204, 16.579], [1.942, 8.528, 11.458], [3.796, 1.256, 9.697], [6.811, 10.508, 13.19], [8.358, 6.497, 8.156], [1.452, 2.143, 13.074], [9.084, 6.422, 17.701], [6.984, 4.003, 9.935], [4.256, 7.725, 7.703], [8.838, 6.421, 9.684], [0.085, 6.578, 11.616], [6.817, 6.023, 8.079], [5.396, 5.53, 14.71], [10.113, 8.812, 12.792], [6.044, 4.672, 12.209], [4.916, 0.092, 9.479], [9.848, 2.943, 7.878], [9.446, 10.3, 8.116], [2.792, 2.861, 13.686], [4.066, 5.213, 5.699], [2.227, 1.338, 10.056], [5.896, 3.523, 7.732], [5.955, 1.586, 5.806], [10.474, 4.151, 5.589], [6.244, 3.152, 6.186], [1.408, 8.662, 7.939], [2.59, 8.597, 5.698], [10.284, 9.016, 5.976], [8.441, 7.936, 7.476], [7.318, 3.824, 11.529], [1.312, 0.152, 9.529], [6.064, 0.06, 6.42], [7.864, 3.404, 5.999], [1.165, 8.214, 6.406], [2.559, 4.74, 5.252], [1.379, 4.453, 7.755], [0.862, 0.838, 13.818], [2.052, 1.679, 11.608], [1.242, 4.994, 6.203], [0.971, 6.608, 6.235], [2.902, 6.883, 9.676], [6.674, 5.21, 13.706], [0.328, 9.587, 8.875], [6.148, 0.314, 10.514], [5.128, 1.83, 12.48], [9.262, 3.897, 6.664], [3.867, 6.323, 8.492], [4.094, 9.25, 9.899], [5.434, 0.229, 7.92], [4.122, 8.143, 6.104], [10.234, 8.708, 10.081], [6.134, 4.733, 8.793], [9.126, 5.378, 7.305], [7.634, 10.082, 6.263], [3.843, 5.244, 7.298], [3.728, 2.564, 18.172], [5.502, 7.952, 21.708], [5.5, 10.675, 21.514], [0.246, 2.494, 18.162], [9.001, 7.952, 21.706], [7.253, 5.466, 23.469], [0.366, 7.952, 17.902], [7.308, 6.584, 19.8], [9.004, 10.675, 21.515], [0.251, 3.025, 23.519], [9.001, 4.173, 23.096], [9.027, 5.184, 19.476], [7.143, 2.427, 17.994], [3.75, 5.466, 23.469], [8.999, 2.701, 21.706], [3.783, 7.791, 18.058], [3.75, 8.274, 23.521], [7.251, 3.024, 23.525], [9.017, 10.411, 19.409], [3.426, 2.47, 16.16], [7.321, 6.661, 13.427], [9.003, 9.422, 23.098], [0.252, 8.274, 23.521], [0.252, 10.717, 23.472], [7.26, 9.309, 19.707], [1.956, 5.222, 19.368], [5.622, 6.34, 17.8], [5.52, 8.933, 17.959], [5.447, 3.682, 17.845], [7.252, 5.318, 16.221], [0.343, 2.417, 16.074], [0.25, 5.467, 23.469], [2.002, 4.172, 23.096], [7.266, 7.939, 18.208], [0.176, 4.014, 19.587], [1.965, 6.53, 17.804], [7.251, 10.715, 23.472], [3.733, 1.298, 19.857], [8.945, 8.975, 17.875], [9.003, 5.426, 21.512], [7.29, 2.028, 16.015], [2.002, 10.675, 21.514], [5.502, 5.426, 21.513], [5.502, 2.701, 21.709], [1.931, 1.207, 17.937], [5.502, 4.173, 23.096], [7.251, 6.837, 21.996], [3.704, 4.057, 19.626], [0.272, 1.289, 19.889], [0.213, 6.575, 19.798], [2.002, 2.7, 21.707], [7.188, 1.307, 19.8], [3.751, 3.025, 23.522], [3.751, 1.586, 21.997], [5.517, 5.042, 19.4], [7.252, 8.274, 23.523], [2.0, 5.426, 21.513], [2.002, 9.422, 23.097], [9.03, 1.338, 18.002], [3.745, 9.238, 19.654], [0.25, 6.836, 21.995], [5.502, 9.422, 23.098], [0.25, 1.586, 21.996], [2.001, 7.952, 21.705], [3.751, 10.716, 23.473], [1.935, 3.822, 17.827], [9.883, 5.375, 15.408], [2.06, 10.372, 19.453], [4.053, 10.266, 14.823], [7.25, 1.586, 21.998], [3.751, 6.837, 21.995], [5.476, 10.392, 19.419], [2.192, 9.078, 17.704], [6.905, 7.751, 15.951], [1.748, 4.117, 15.432], [9.027, 3.909, 17.554], [5.401, 1.192, 17.852], [0.297, 8.481, 15.962], [4.351, 7.595, 11.915], [1.927, 10.577, 15.72], [7.331, 4.022, 19.49], [3.803, 6.557, 19.739], [0.316, 3.282, 13.246], [9.066, 2.189, 14.441], [7.572, 2.222, 11.774], [3.728, 2.782, 12.07], [5.202, 1.874, 14.893], [5.274, 8.588, 14.022], [5.134, 6.04, 11.352], [9.204, 7.667, 14.504]]}, "run_times": ["melt and quench of 2 cells with the learned potential PET-MAD, 64 runs (162 atoms): 2,010 to 5,324 s each on 4 vCPUs (AMD EPYC, Intel Xeon).", "r²SCAN relaxation, 127 runs (162 atoms): 122 to 1,111 s each on 16 vCPUs (AMD EPYC, Intel Xeon).", "HSE06 single point, 4 runs (162 atoms): 418 to 564 s each on 16 vCPUs (AMD EPYC)."]}